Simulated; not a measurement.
{"material": "Mg(0001) on BN(0001) (layered boron nitride structure)", "family": "metal films on covalent crystals", "design": {"metal": "Mg(0001)", "substrate": "hBN(0001)"}, "interface": "Mg(0001) on BN(0001) (layered boron nitride structure)", "metal_structure": "hcp", "model": "A clean film on a clean face, at 0 K. It is strained to a common cell with at least six of its atoms to a layer, and never to a smaller one or a multiple of that, even where the two lattices match, so it usually meets the face at many different sites. The work of adhesion is the work to part them, or twice the metal's surface energy if that is less. The contact angle follows from it by the Young–Dupré equation.", "method": "r²SCAN+rVV10 with PAW at 450 eV, in the DFT code. The learned potential PET-MAD searched for the face's reconstruction and the film's placing, and DFT relaxed the lowest that it found, with the ceramic's lower half held and the film's outer layers rigid. There is no dipole correction. Each material's crystal and surface energy, and an insulator's band edges, were calculated once beforehand, and aren't among this design's timed runs.", "check_against_measurements": {"summary": "This method failed its check. The work of adhesion was compared with published wetting, mostly read at second hand. Nearly all is of liquid drops, whose works were divided by 0.78, the median ratio of the liquids' measured tensions to the calculated surface energies. On 27 pairs, changes were 0.65 J/m² off, where 0.45 was allowed and predicting none gives 0.61, and the values were 0.7 J/m² too high on average, perhaps because the measured faces were oxidised. Changes of metal on one crystal were 0.44 off, against 0.70, and changes of crystal 0.92, against 0.36. The angle was not scored, and the height and the barrier are unchecked. Only six of the listed crystals were compared, and no film of Sb, Bi or a compound.", "properties": {}}, "caution": "Some of these results are doubtful; see the notes after them.", "work_of_adhesion_J_per_m2": 0.23, "work_to_part_J_per_m2": 0.23, "work_to_part_before_sides_relax_J_per_m2": 0.23, "work_to_part_by_PET_MAD_J_per_m2": 0.03, "given_back_as_sides_relax_J_per_m2": {"film": 0.0, "ceramic": 0.01}, "contact_angle_degrees": 131, "metal_surface_energy_J_per_m2": 0.66, "ceramic_surface_energy_mean_of_both_faces_J_per_m2": 0.2, "first_layer_above_highest_ceramic_atom_angstrom": 4.13, "first_layer_to_nearest_ceramic_atom": {"Mg–B": {"least_angstrom": 4.16, "mean_angstrom": 4.24, "film_atoms": 7, "film_atoms_near_the_least": 7, "near_means_within_angstrom": 0.35}, "Mg–N": {"least_angstrom": 4.13, "mean_angstrom": 4.24, "film_atoms": 7, "film_atoms_near_the_least": 7, "near_means_within_angstrom": 0.35}}, "in_the_top_angstrom_of_a_cell_of_the_bare_face": "1 N and 1 B", "area_angstrom2": 65.0, "film_principal_strains": [0.0283, 0.0283], "angle_as_laid_between_film_shortest_in_plane_bond_and_face_shortest_repeat_degrees": 10.9, "k_mesh": [4, 4, 1], "electron_barrier_with_HSE06_edges_eV": 2.8, "ceramic_HSE06_gap_on_its_mesh_eV": 5.73, "barrier_range_over_the_middle_atoms_eV": 0.03, "barrier_definition": "The bulk's HSE06 conduction edge, lined up on the electrostatic potential at the slab's middle atoms, less the slab's r²SCAN+rVV10 Fermi level. The range is the span of those atoms' line-ups. That span is between single sites of a thin, relaxed slab, and isn't the mean's error. In 173 test designs the innermost atoms alone moved the mean by at most about 0.25 eV.", "bulk_HSE06_and_r2SCAN_edges_seconds_on_16_CPUs": 17, "structure_relaxed_by_PET_MAD": {"cell_angstrom": [[-7.502, -4.331, 0.0], [0.0, -8.662, 0.0], [0.0, 0.0, 33.468]], "elements": ["B", "B", "B", "B", "B", "B", "B", "B", "B", "B", "B", "B", "N", "N", "N", "N", "N", "N", "N", "N", "N", "N", "N", "N", "B", "B", "B", "B", "B", "B", "B", "B", "B", "B", "B", "B", "N", "N", "N", "N", "N", "N", "N", "N", "N", "N", "N", "N", "B", "B", "B", "B", "B", "B", "B", "B", "B", "B", "B", "B", "N", "N", "N", "N", "N", "N", "N", "N", "N", "N", "N", "N", "B", "B", "B", "B", "B", "B", "B", "B", "B", "B", "B", "B", "N", "N", "N", "N", "N", "N", "N", "N", "N", "N", "N", "N", "Mg", "Mg", "Mg", "Mg", "Mg", "Mg", "Mg", "Mg", "Mg", "Mg", "Mg", "Mg", "Mg", "Mg", "Mg", "Mg", "Mg", "Mg", "Mg", "Mg", "Mg", "Mg", "Mg", "Mg", "Mg", "Mg", "Mg", "Mg"], "positions_angstrom": [[-4.991, -10.101, 5.502], [-3.741, -7.936, 5.502], [-4.991, -5.77, 5.502], [-1.24, -7.936, 5.502], [-2.49, -5.77, 5.502], [-3.741, -3.605, 5.502], [-7.491, -10.101, 5.502], [-1.24, -3.605, 5.502], [-2.49, -1.439, 5.502], [-6.241, -7.936, 5.502], [-7.491, -5.77, 5.502], [-6.241, -3.605, 5.502], [-6.241, -9.38, 5.5], [-4.991, -7.214, 5.5], [-6.241, -5.048, 5.5], [-2.49, -7.214, 5.5], [-3.741, -5.048, 5.5], [-4.991, -2.883, 5.5], [-1.24, -5.048, 5.5], [-2.49, -2.883, 5.5], [-3.74, -9.38, 5.5], [-7.491, -7.214, 5.5], [-1.24, -0.718, 5.5], [-7.491, -11.545, 5.5], [-6.251, -9.384, 8.813], [-5.001, -7.218, 8.813], [-6.251, -5.053, 8.813], [-2.5, -7.218, 8.813], [-3.751, -5.053, 8.813], [-5.001, -2.887, 8.813], [-1.25, -5.053, 8.813], [-2.5, -2.887, 8.813], [-3.751, -9.384, 8.813], [0.0, -2.887, 8.813], [-1.25, -0.722, 8.813], [0.0, -7.218, 8.813], [-5.001, -10.106, 8.813], [-3.751, -7.94, 8.813], [-5.001, -5.775, 8.813], [-1.25, -7.94, 8.813], [-2.5, -5.775, 8.813], [-3.751, -3.609, 8.813], [0.0, -5.775, 8.813], [-1.25, -3.609, 8.813], [-2.5, -1.444, 8.813], [-6.251, -7.94, 8.813], [0.0, -1.444, 8.813], [-6.251, -3.609, 8.813], [-5.005, -10.094, 12.352], [-3.754, -7.928, 12.35], [-5.005, -5.762, 12.341], [-1.254, -7.928, 12.339], [-2.504, -5.762, 12.344], [-3.754, -3.597, 12.345], [-0.004, -5.762, 12.345], [-1.254, -3.597, 12.346], [-2.504, -1.431, 12.347], [-6.255, -7.928, 12.349], [-0.004, -1.431, 12.338], [-6.255, -3.597, 12.338], [-6.255, -9.372, 12.351], [-5.005, -7.206, 12.347], [-6.255, -5.04, 12.335], [-2.504, -7.206, 12.344], [-3.755, -5.04, 12.342], [-5.005, -2.875, 12.345], [-1.254, -5.04, 12.345], [-2.504, -2.875, 12.348], [-3.755, -9.371, 12.354], [-0.004, -2.875, 12.344], [-1.254, -0.709, 12.34], [-0.004, -7.206, 12.338], [-6.248, -9.386, 15.798], [-4.999, -7.22, 15.807], [-6.249, -5.054, 15.822], [-2.499, -7.219, 15.814], [-3.748, -5.054, 15.818], [-4.997, -2.889, 15.804], [-1.248, -5.055, 15.811], [-2.497, -2.889, 15.796], [-3.748, -9.385, 15.793], [0.003, -2.89, 15.802], [-1.247, -0.723, 15.806], [0.002, -7.22, 15.818], [-4.997, -10.107, 15.794], [-3.749, -7.941, 15.808], [-4.999, -5.776, 15.819], [-1.248, -7.942, 15.816], [-2.498, -5.776, 15.822], [-3.747, -3.61, 15.806], [0.003, -5.777, 15.81], [-1.247, -3.611, 15.797], [-2.497, -1.445, 15.792], [-6.249, -7.942, 15.798], [0.003, -1.446, 15.809], [-6.248, -3.61, 15.82], [-7.851, -14.657, 20.295], [-10.001, -17.138, 20.258], [-8.924, -20.228, 20.276], [-12.131, -19.61, 20.257], [-11.072, -22.705, 20.246], [-14.292, -22.076, 20.263], [-13.21, -16.514, 20.27], [-9.288, -22.082, 22.837], [-11.422, -15.893, 22.832], [-10.354, -18.987, 22.836], [-13.565, -18.371, 22.836], [-12.497, -21.464, 22.828], [-8.213, -16.518, 22.838], [-14.638, -23.939, 22.835], [-7.855, -14.661, 25.405], [-9.998, -17.136, 25.405], [-8.927, -20.23, 25.405], [-12.142, -19.611, 25.405], [-11.07, -22.704, 25.405], [-14.285, -22.086, 25.405], [-13.214, -16.517, 25.405], [-9.284, -22.086, 27.968], [-11.427, -15.898, 27.968], [-10.356, -18.992, 27.968], [-13.571, -18.373, 27.968], [-12.499, -21.467, 27.968], [-8.212, -16.517, 27.968], [-14.642, -23.942, 27.968]]}, "structure_relaxed_by_DFT": {"cell_angstrom": [[-7.502, -4.331, 0.0], [0.0, -8.662, 0.0], [0.0, 0.0, 33.468]], "elements": ["B", "B", "B", "B", "B", "B", "B", "B", "B", "B", "B", "B", "N", "N", "N", "N", "N", "N", "N", "N", "N", "N", "N", "N", "B", "B", "B", "B", "B", "B", "B", "B", "B", "B", "B", "B", "N", "N", "N", "N", "N", "N", "N", "N", "N", "N", "N", "N", "B", "B", "B", "B", "B", "B", "B", "B", "B", "B", "B", "B", "N", "N", "N", "N", "N", "N", "N", "N", "N", "N", "N", "N", "B", "B", "B", "B", "B", "B", "B", "B", "B", "B", "B", "B", "N", "N", "N", "N", "N", "N", "N", "N", "N", "N", "N", "N", "Mg", "Mg", "Mg", "Mg", "Mg", "Mg", "Mg", "Mg", "Mg", "Mg", "Mg", "Mg", "Mg", "Mg", "Mg", "Mg", "Mg", "Mg", "Mg", "Mg", "Mg", "Mg", "Mg", "Mg", "Mg", "Mg", "Mg", "Mg"], "positions_angstrom": [[-4.991, -10.101, 5.502], [-3.741, -7.936, 5.502], [-4.991, -5.77, 5.502], [-1.24, -7.936, 5.502], [-2.49, -5.77, 5.502], [-3.741, -3.605, 5.502], [-7.491, -10.101, 5.502], [-1.24, -3.605, 5.502], [-2.49, -1.439, 5.502], [-6.241, -7.936, 5.502], [-7.491, -5.77, 5.502], [-6.241, -3.605, 5.502], [-6.241, -9.38, 5.5], [-4.991, -7.214, 5.5], [-6.241, -5.048, 5.5], [-2.49, -7.214, 5.5], [-3.741, -5.048, 5.5], [-4.991, -2.883, 5.5], [-1.24, -5.048, 5.5], [-2.49, -2.883, 5.5], [-3.74, -9.38, 5.5], [-7.491, -7.214, 5.5], [-1.24, -0.718, 5.5], [-7.491, -11.545, 5.5], [-6.251, -9.384, 8.813], [-5.001, -7.218, 8.813], [-6.251, -5.053, 8.813], [-2.5, -7.218, 8.813], [-3.751, -5.053, 8.813], [-5.001, -2.887, 8.813], [-1.25, -5.053, 8.813], [-2.5, -2.887, 8.813], [-3.751, -9.384, 8.813], [0.0, -2.887, 8.813], [-1.25, -0.722, 8.813], [0.0, -7.218, 8.813], [-5.001, -10.106, 8.813], [-3.751, -7.94, 8.813], [-5.001, -5.775, 8.813], [-1.25, -7.94, 8.813], [-2.5, -5.775, 8.813], [-3.751, -3.609, 8.813], [0.0, -5.775, 8.813], [-1.25, -3.609, 8.813], [-2.5, -1.444, 8.813], [-6.251, -7.94, 8.813], [0.0, -1.444, 8.813], [-6.251, -3.609, 8.813], [-5.002, -10.107, 12.165], [-3.751, -7.942, 12.166], [-5.002, -5.776, 12.168], [-1.251, -7.942, 12.168], [-2.501, -5.776, 12.167], [-3.751, -3.611, 12.167], [-0.001, -5.776, 12.167], [-1.251, -3.611, 12.167], [-2.501, -1.445, 12.167], [-6.252, -7.942, 12.166], [-0.001, -1.445, 12.169], [-6.252, -3.611, 12.169], [-6.252, -9.385, 12.166], [-5.002, -7.22, 12.167], [-6.252, -5.054, 12.17], [-2.501, -7.22, 12.167], [-3.751, -5.054, 12.168], [-5.002, -2.889, 12.168], [-1.251, -5.054, 12.167], [-2.501, -2.889, 12.167], [-3.751, -9.386, 12.165], [-0.0, -2.889, 12.168], [-1.251, -0.723, 12.169], [-0.0, -7.22, 12.169], [-6.254, -9.385, 15.527], [-5.003, -7.22, 15.526], [-6.254, -5.054, 15.535], [-2.503, -7.219, 15.525], [-3.753, -5.054, 15.522], [-5.003, -2.888, 15.529], [-1.252, -5.054, 15.523], [-2.503, -2.888, 15.529], [-3.753, -9.385, 15.527], [-0.003, -2.889, 15.533], [-1.253, -0.723, 15.537], [-0.002, -7.219, 15.532], [-5.003, -10.107, 15.526], [-3.753, -7.941, 15.522], [-5.003, -5.776, 15.528], [-1.252, -7.941, 15.534], [-2.503, -5.776, 15.518], [-3.753, -3.61, 15.525], [-0.002, -5.776, 15.526], [-1.253, -3.61, 15.528], [-2.503, -1.445, 15.533], [-6.254, -7.941, 15.528], [-0.003, -1.445, 15.542], [-6.253, -3.61, 15.536], [-7.854, -14.652, 19.652], [-9.996, -17.123, 19.683], [-8.927, -20.221, 19.662], [-12.143, -19.601, 19.67], [-11.069, -22.695, 19.671], [-14.282, -22.078, 19.667], [-13.214, -16.507, 19.665], [-9.279, -22.085, 22.272], [-11.426, -15.896, 22.276], [-10.352, -18.992, 22.275], [-13.567, -18.37, 22.273], [-12.495, -21.465, 22.275], [-8.207, -16.514, 22.275], [-14.64, -23.939, 22.273], [-7.855, -14.657, 24.861], [-9.998, -17.132, 24.861], [-8.927, -20.225, 24.861], [-12.142, -19.606, 24.861], [-11.07, -22.7, 24.861], [-14.285, -22.081, 24.861], [-13.213, -16.513, 24.861], [-9.284, -22.081, 27.424], [-11.427, -15.894, 27.424], [-10.356, -18.988, 27.424], [-13.57, -18.369, 27.424], [-12.499, -21.463, 27.424], [-8.212, -16.513, 27.424], [-14.642, -23.937, 27.424]]}, "notes_on_the_results": {"known_limit": "The work to part is the strained film's, while the metal's surface energy is the unstrained one. The contact angle, the cap on the work of adhesion and any interface energy therefore mix the two, and may be biased where the strain changes the film's area by over 5%, as it does in this cell. The size of that bias wasn't calculated. "}, "run_times": ["search of a film's placings with PET-MAD (124 atoms): 119 s on 16 vCPUs (AMD EPYC).", "r²SCAN+rVV10 relaxation of a slab, 5 runs (28 to 124 atoms): 21 to 454 s each on 16 vCPUs (AMD EPYC, Intel Xeon).", "r²SCAN+rVV10 levels of a slab (124 atoms): 83 s on 16 vCPUs (AMD EPYC)."]}